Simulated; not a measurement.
{"film": "amorphous Ga–Zn oxide (Ga:Zn = 1:5)", "defect": "an oxygen vacancy", "method": "Plane-wave PAW DFT in VASP 6.6.1, with the potentials In_d, Ga_d_GW, Zn, O and H, at 450 eV, in a periodic amorphous cell of about 72 metal atoms, made self-consistent at the one k-point (¼, ¼, ¼). Each run begins with a rough one in PBEsol, which in a charged cell gives a BRMIX warning, as it starts from neutral atoms. Every run is a single point at a structure that r²SCAN relaxed in our DFT code, in a cell that a learned potential had quenched. A defect's structure is a minimum from a search about one site. It needn't be the lowest there, nor its charge the stable one. The cell has one defect for about 100 O, and a uniform background cancels any charge. Its O are matched to the perfect film's by the least movement, which also names any vacant site, and a distance from the defect is from the nearest of that site and its H. r²SCAN and LAK are meta-GGAs, and HSE06 is a screened hybrid. A quadrupole coupling, as NMR sees it, is C_Q = eQV_zz/h, where V_zz is the largest principal value in size of the electric field gradient at the nucleus, with the atoms at rest and no spin. η is that tensor's asymmetry, from 0 to 1, and near 1 the sign of C_Q means little. Q is 2.85783 for ²H, −25.58 for ¹⁷O, 772 for ¹¹⁵In, 107 for ⁷¹Ga and 122 for ⁶⁷Zn, in mb (Pyykkö, Mol. Phys. 116, 1328, 2018), the last good to 8%. The cores are frozen, so their polarisation is left out. The atoms described are any H, any hydroxyl's O, the nearest metal to any H on metal and, where electrons are trapped, the nearby metal or pair of metals whose spheres gain most s electrons in r²SCAN. Beside an H, those must also match the metals that hold the electrons in our DFT code. If that leaves no O or no metal, the most changed one is added, which is that within 4 Å whose 1s level the defect moves most, up or down. In, Ga and Zn count as bonded to O within 2.65, 2.35 and 2.5 Å, and to H within 2.45, 2.2 and 2.25, and H to O within 1.3.", "film's_making": "The film is modelled by 7 cubic, periodic and stoichiometric cells of 150 atoms, with no surface and no hydrogen of their own. A learned potential cooled each from a melt, at 30 K/ps from 1,900 to 700 K, at no pressure. Most compositions were cooled more slowly, but those like this one then tend to crystallise. 1 more of this film's cells was dropped for beginning to crystallise. r²SCAN relaxed the cells to zero pressure, though a cube keeps a shear stress of about 1 GPa, and aged them: it put a vacancy (neutral, and +2) or a proton at each O, or a hydride beside each metal atom, relaxed, undid that and relaxed again, and kept any form that was over 0.04 eV lower with no O–O or metal–metal bond. A wider search can still find lower ones. A sputtered or ALD film isn't made so, and its structure may differ.", "known_errors": "Against PySCF's r²SCAN with all electrons in 11 small molecules, the gradients at In, Ga and Zn were on average 10 to 12% too small with the usual potentials, and 2 to 4% with semicore ones, which free the next s and p shells. With either they were about 4% too small at O, and 3% too large at H. In four cells of amorphous InGaZnO₄, semicore potentials raised In's by 10%, Ga's by 9% and Zn's by 4%. No value here is corrected for that. In five defects' cells with the usual potentials, a cutoff of 600 eV or four k-points moved an element's in r²SCAN by under 1% on average. No larger cell was tried, and no second code has repeated a film.", "lab_check": "Against seven measured couplings of Zn, Ga and O in crystalline oxides and hydroxides, r²SCAN's median miss was 20%, which misses our bar of 15%, LAK's 20% and HSE06's 18%. r²SCAN's were 20 to 26% too small at three Ga, 43% at the one Zn, and up to 17% too large at three O. With semicore potentials, which we tried afterwards, its median miss was 18%. We found none at In or H, or in a film.", "series": "Quadrupole couplings: oxygen vacancies in amorphous Ga–Zn oxide (Ga:Zn = 1:5)", "cell": {"name": "cell 1, site 107", "atoms_with_no_defect": "Ga12 Zn60 O78", "side_Å": 12.43, "film's_density_g/cm³": 5.27}, "charge": "0", "metals_about_the_vacant_site_in_the_perfect_film": "Zn4", "atoms_within_4_Å_of_the_defect_or_described_below,_by_their_numbers_in_this_cell,_xyz_in_Å": "the vacant site: 0.00 0.00 0.00; Zn 49: -0.48 -0.02 -1.37; Zn 40: 0.88 -0.65 1.32; Zn 51: 1.04 1.64 -0.23; Zn 26: -1.58 -1.14 0.71; Zn 50: 2.30 -0.85 -1.38; O 148: -0.30 -2.32 1.57; O 107: 2.20 -1.82 0.31; O 99: -0.10 2.51 -1.58; O 114: 0.67 -0.76 -2.80; O 95: -2.28 0.44 -1.90; O 128: 2.73 0.99 -0.79; O 141: 0.46 0.16 3.01; O 120: -2.60 0.02 1.90; Zn 58: -2.09 2.36 -1.32; Zn 18: 0.86 -3.32 0.27; Zn 36: -1.28 0.98 3.13; O 103: -2.71 -2.27 -0.47; O 94: 1.13 3.30 0.76; O 100: 0.07 -3.64 -1.49; Zn 44: -3.65 -0.82 -1.27", "nuclei": [{"nucleus": "¹⁷O of atom 148", "is": "the most changed O within 4 Å", "neighbours_(and_how_many_O_each_metal_has)": "Zn at 1.90 Å (4 O), Zn at 1.94 Å (3 O), Zn at 2.01 Å (4 O), Zn at 2.06 Å (3 O)", "from_the_defect_Å": 2.82, "in_the_perfect_film": "Zn at 1.88 Å (4 O), Zn at 1.97 Å (4 O), Zn at 2.01 Å (4 O), Zn at 2.06 Å (4 O)", "moved_from_there_Å": 0.05, "in_the_perfect_film_in_r²SCAN": {"C_Q_MHz": 2.31, "η": 0.92}, "C_Q_MHz": {"r²SCAN": -2.91, "LAK": -2.8, "HSE06": -2.93}, "η": {"r²SCAN": 0.91, "LAK": 0.88, "HSE06": 0.93}}, {"nucleus": "⁶⁷Zn of atom 49", "is": "a metal with a share of the trapped electrons", "neighbours": "O at 1.93 and 1.98 Å; nearest metal Zn at 2.53 Å", "from_the_defect_Å": 1.45, "in_the_perfect_film": "O at 1.90, 1.94, 1.97 and 2.30 Å; nearest metal Zn at 2.73 Å", "moved_from_there_Å": 0.57, "s_electrons_gained_in_r²SCAN": 0.09, "in_the_perfect_film_in_r²SCAN": {"C_Q_MHz": 32.7, "η": 0.59}, "C_Q_MHz": {"r²SCAN": 35.4, "LAK": 36.5, "HSE06": 36.9}, "η": {"r²SCAN": 0.27, "LAK": 0.24, "HSE06": 0.25}}, {"nucleus": "⁶⁷Zn of atom 26", "is": "a metal with a share of the trapped electrons", "neighbours": "O at 1.94, 1.95 and 1.99 Å; nearest metal Zn at 2.58 Å", "from_the_defect_Å": 2.07, "in_the_perfect_film": "O at 1.97, 1.97, 1.99 and 2.00 Å; nearest metal Zn at 2.71 Å", "moved_from_there_Å": 0.08, "s_electrons_gained_in_r²SCAN": 0.05, "in_the_perfect_film_in_r²SCAN": {"C_Q_MHz": 11.1, "η": 0.31}, "C_Q_MHz": {"r²SCAN": 21.2, "LAK": 21.0, "HSE06": 21.4}, "η": {"r²SCAN": 0.43, "LAK": 0.45, "HSE06": 0.45}}], "other_atoms_within_4_Å": {"columns": "the atom (and its neighbours), its distance from the defect in Å, C_Q in MHz in the perfect film in r²SCAN, the same here in r²SCAN, LAK and HSE06, and η here in r²SCAN", "rows": ["Zn 40 (3 O, was 4 O) 1.71 -24.7 -23.8 -23.8 -24.8 0.50", "Zn 51 (3 O, was 4 O) 1.96 23.7 24.0 24.1 24.3 0.84", "Zn 50 (4 O) 2.81 -14.7 -16.4 -16.6 -17.1 0.76", "O 107 (Zn4) 2.87 1.67 1.76 1.70 1.78 0.84", "O 99 (Zn4, was Zn5) 2.97 -1.69 -2.45 -2.29 -2.49 0.59", "O 114 (GaZn3) 2.97 3.05 3.02 -2.87 3.12 0.99", "O 95 (Zn4) 3.00 1.59 2.37 2.20 2.44 0.17", "O 128 (Zn4) 3.01 1.85 2.29 2.13 2.34 0.42", "O 141 (Zn3) 3.05 4.53 4.89 4.64 5.01 0.26", "O 120 (GaZn3) 3.22 -1.81 -1.66 -1.60 -1.76 0.86", "Zn 58 (4 O) 3.42 -24.1 -22.7 -22.9 -23.5 0.73", "Zn 18 (4 O) 3.44 17.7 18.7 18.9 19.1 0.64", "Zn 36 (4 O) 3.52 -16.5 -17.5 -17.8 -18.3 0.57", "O 103 (Zn4) 3.57 -1.30 -1.33 -1.26 -1.39 0.19", "O 94 (Zn4) 3.57 0.92 0.81 0.70 0.91 0.69", "O 100 (Zn4) 3.94 -2.06 -1.90 -1.76 -1.99 0.25", "Zn 44 (4 O) 3.95 -16.2 -14.9 -15.0 -15.5 0.80"]}, "run_times": ["r²SCAN ground state, with core levels and field gradients, in VASP, 2 runs (149 to 150 atoms): 291 to 415 s each on 16 vCPUs (AMD EPYC, Intel Xeon).", "LAK ground state, with core levels and field gradients, in VASP (149 atoms): 597 s on 16 vCPUs (AMD EPYC).", "HSE06 ground state, with core levels and field gradients, in VASP (149 atoms): 3,121 s on 16 vCPUs (AMD EPYC)."]}